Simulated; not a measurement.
{"formula": "PdCu2Ga8", "space_group": "C2/m", "property": "optical response and colour of a metal", "method": {"name": "r²SCAN", "program": "dft", "known_error": "In our tests on 21 metals, its reflectance near 633 nm missed the measured one by 4 percentage points in the median, but by 19 to 28 in copper, TiN and AuAl₂, and in an earlier test by 38 in VN."}, "notes": ["The spectrum is that of independent particles, without local fields or spin–orbit coupling. The free electrons' damping isn't calculated, but taken as 0.1 eV. The transitions between bands are smeared by 0.1 eV, and their lifetimes, which would smooth peaks and dips, are left out.", "A reflectance is a flat surface's at normal incidence, and the colour is that of its mirror reflection in daylight. They and ε are means over polarisations. The film is free-standing and has that mean ε, and the sunlight is AM1.5G. The sphere is far smaller than the wavelength, and a value for a range is a mean over photon energy.", "The lowest plasmon is taken as the first energy at which ε₁ rises through zero with an ε₂ under 2, or under 5 if that zero is sharp. The strongest peak of energy loss can lie far higher. Over 8 eV ε₁ often grazes zero, so the plasmon can be many eV wide, and another zero could have counted. Its energy hasn't been tested against measurement."], "values": {"unscreened_plasma_energy_of_free_electrons_eV": 6.85, "least_unscreened_plasma_energy_over_polarisations_eV": 5.97, "polarisation_of_plasmon_and_onset": "in the direction in which the crystal conducts best", "lowest_plasmon_eV": 14.02, "interband_onset_eV": null, "reflectance_percent": {"450 nm": 77, "550 nm": 79, "633 nm": 79, "650 nm": 79}, "permittivity_at_633_nm": {"ε1": -28, "ε2": 29}, "interband_ε2": {"0.5 eV": 167, "0.75 eV": 112, "1 eV": 78, "1.25 eV": 52, "1.5 eV": 38, "2 eV": 27, "3 eV": 11, "5 eV": 4.9}, "plasmonic_quality_−ε1/ε2_at_633_nm": 0.96, "colour_CIELAB": {"L*": 91, "a*": 0, "b*": 1, "C*": 1}, "sunlight_absorbed_by_an_opaque_piece_percent": 19, "daylight_through_a_10_nm_film_percent": 13, "width_of_hyperbolic_range_eV": 0.0, "absorption_of_a_small_sphere_in_water_um2_per_um3": {"400 to 700 nm": 8.1, "700 to 1350 nm": 1.8}, "mean_interband_ε2_from_800_to_2500_nm": 83}, "structure": {"cell": {"a": 17.792, "b": 3.873, "c": 5.337, "beta": 104.36}, "sites": [["Pd", "2a", 0, 0, 0], ["Cu", "4i", 0.323, 0, 0.3055], ["Ga", "4i", 0.1055, 0, 0.4218], ["Ga", "4i", 0.1468, 0, 0.9629], ["Ga", "4i", 0.2779, 0, 0.7196], ["Ga", "4i", 0.4648, 0, 0.262]], "relaxed_in": "r²SCAN", "starting_structure": "a calculated one from the Alexandria database"}, "ground_state": {"method": "r²SCAN", "program": "dft", "energy_above_hull_meV_per_atom": 98, "magnetic_order": "none"}, "notes_on_the_results": {"notes": ["The free electrons' plasma energy is 6.85 eV (7.6 at 43° from c, 6.9 along b and 6.0 at 29° from a). The plasmon is given for light polarised in the direction in which the crystal conducts best. With the transitions between bands, the lowest plasmon lies at 14.02 eV, where that polarisation's ε₁ rises through zero and ε₂, with the free electrons' part, is 0.52.", "For light polarised in the direction in which the crystal conducts best, the ε₂ of the transitions between bands is already over 1 at 0.3 eV, the lowest energy that is looked at, so no onset is given. A clear window, in which it stays under 1 just above the plasmon, is looked for only where the plasmon lies under 5 eV.", "At 633 nm, depending on the polarisation, the reflectance runs from 75 to 84%, a contrast of 9 points.", "The absorption of a small sphere of it in water has no strong, clear peak between 0.5 and 5 eV, but rises to 84 μm² per μm³ by 5 eV. The sphere's plasmon needs ε₁ near −3.5 and a small ε₂."]}, "run_times": {"this_property": ["r²SCAN single point with independent-particle optics (11 atoms, 336 k-points, 168-point k-mesh for the optics, 141 bands, k·p interpolation between the k-points): 1.7 min on 16 vCPUs (Intel Xeon)."]}}